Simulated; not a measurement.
{"material": "amorphous Lu₀.₆Ta₀.₄O₁.₉ on monolayer WSe₂", "family": "amorphous insulators on monolayer channels", "design": {"channel": "WSe2", "host": "Lu", "guest": "Ta", "share": 0.4, "nitrogen": 0}, "what": "one periodic stack of amorphous Lu₀.₆Ta₀.₄O₁.₉ and monolayer WSe₂, with two interfaces", "formula": "Lu24Ta16W12H8O80Se24", "method": "A stack is periodic, with one perfect trigonal prismatic sheet of 12 formula units between the two faces of a film of the insulator. The film was melted and quenched alone by the learned potential PET-MAD, with every mass set to 25 u, and four hydrogens on each face, which extra anions balance (two H₂O in an oxide). Restraints kept it within 21 Å, the anions apart, and each hydrogen on an anion near its face. That potential, with D3's dispersion, laid the sheet on the film and set the stack's height. Then r²SCAN+rVV10 relaxed its atoms for up to about eight steps at Γ, and r²SCAN at one other k-point lined up the sheet and the film's middle by the potentials at their atoms. The insulator's edges are medians over 6 cells of the glass alone, which PET-MAD quenched and r²SCAN relaxed. They are from PBE0 with 1/ε∞ of exact exchange, in one snapshot of PET-MAD's zero-point and 300 K vibrations. The sheet is cut from the 2H crystal, as r²SCAN+rVV10 relaxes that. Its edges are the free sheet's in HSE06, each moved as spin–orbit coupling moves r²SCAN's. The code is our DFT code, but for the crystal, the spin–orbit shifts and the glass's ε∞, which are VASP's.", "check_against_measurements": {"summary": "This method failed its check, against 20 barriers for holes by photoemission on MoS₂ and WS₂ of one or more layers. A change of insulator was 1.31 eV off (root mean square), where 0.5 was allowed and predicting no change gives 1.28. The values were 1.0 eV off, and the worst, one each of TiO₂ and ZnO, 2.5 eV. Three changes of channel on silica were 0.95 eV off, against 0.57. Six conduction edges by internal photoemission were from 0.4 eV too low to 1.4 eV too high. These figures are from before hydrogen was tethered to the anions in the melt. The channel's gap, which the barrier for electrons subtracts, is unchecked, as are the density, the permittivity and the bonds.", "properties": {}}, "caveats": ["The barriers rest on the dipoles of the film's faces, which the potential and the assumed amount of hydrogen set, and the standard errors leave that out. The potential feels no long-range field, and nothing keeps a film unpolarised. So a stack's barriers are for the film's middle, between faces whose own can differ by 2 eV. An insulator that is grown on a sheet may meet it quite differently, and its screening of the sheet's gap isn't included.", "A stack has a gap if r²SCAN gives it over 0.3 eV at its one k-point. The others are averaged in, and the mean is unsound if they are the majority.", "By our own rule, a cell is partly crystallised if its cations' strongest Bragg peak is over half a perfect crystal's. Glassy ones have 0.15 to 0.4 of it, and some lie between.", "The hybrid's gaps of these glasses can miss those of real films by about 2 eV either way. Silica's is 9.9 eV against a measured 8.9 (Afanas'ev and Stesmans, 2000).", "The quick quench leaves defects in some films, such as molecules of water, or silicon with under four anions."], "this_stack": {"electron_barrier_ev": 1.264, "hole_barrier_ev": 2.917, "r2scan_gap_at_one_k_point_ev": 2.291}, "mean_of_all_stacks": {"electron_barrier_ev": 1.62, "hole_barrier_ev": 2.561, "percent_with_a_gap": 100.0}, "partly_crystallised": false, "strongest_bragg_peak_of_the_cations": 0.205, "closest_pair_across_without_hydrogen": {"atoms": "Se–O", "angstrom": 3.03}, "hydrogens_on_no_anion": 0, "oxygens_with_two_or_more_hydrogens": 1, "quench_ps": 14.7, "structure_from_learned_potential": {"lattice_angstrom": [[11.424, 0.0, 0.0], [-5.712, 9.894, 0.0], [0.0, 0.0, 24.881]], "sites_fractional": [["W", 0.1554, 0.6875, 0.0711], ["Se", 0.8219, 0.3547, 0.0045], ["Se", 0.8202, 0.3549, 0.1388], ["W", 0.3214, 0.0205, 0.0705], ["Se", 0.9884, 0.6867, 0.004], ["Se", 0.9884, 0.6885, 0.1375], ["W", 0.1555, 0.1888, 0.0706], ["Se", 0.8202, 0.8545, 0.0042], ["Se", 0.8211, 0.8536, 0.1377], ["W", 0.3215, 0.5212, 0.0713], ["Se", 0.9871, 0.1908, 0.0065], ["Se", 0.9882, 0.1875, 0.138], ["W", 0.4877, 0.8538, 0.0711], ["Se", 0.1548, 0.5209, 0.0045], ["Se", 0.1561, 0.5226, 0.139], ["W", 0.4882, 0.3553, 0.0707], ["Se", 0.1549, 0.0213, 0.0038], ["Se", 0.1526, 0.0204, 0.136], ["W", 0.6535, 0.6873, 0.0708], ["Se", 0.3215, 0.3551, 0.0038], ["Se", 0.3211, 0.3537, 0.1377], ["W", 0.8195, 0.0204, 0.0716], ["Se", 0.4872, 0.6873, 0.004], ["Se", 0.4881, 0.6878, 0.1382], ["W", 0.6552, 0.1881, 0.0713], ["Se", 0.3215, 0.8538, 0.0038], ["Se", 0.3214, 0.8548, 0.1375], ["W", 0.821, 0.5208, 0.0711], ["Se", 0.4889, 0.1882, 0.004], ["Se", 0.4875, 0.188, 0.1372], ["W", 0.9869, 0.8534, 0.0702], ["Se", 0.655, 0.5216, 0.0038], ["Se", 0.6545, 0.5217, 0.1377], ["W", 0.9881, 0.357, 0.0723], ["Se", 0.6545, 0.0212, 0.0043], ["Se", 0.6537, 0.0206, 0.1383], ["O", 0.1241, 0.5066, 0.3574], ["O", 0.2861, 0.5541, 0.7067], ["O", 0.4395, 0.0658, 0.4765], ["O", 0.1917, 0.7924, 0.8189], ["O", 0.7486, 0.0077, 0.7093], ["O", 0.4988, 0.5787, 0.8672], ["O", 0.315, 0.571, 0.8107], ["O", 0.9658, 0.6034, 0.5529], ["O", 0.083, 0.9359, 0.8409], ["Ta", 0.4449, 0.9239, 0.6289], ["Lu", 0.1402, 0.7024, 0.3681], ["O", 0.7428, 0.4578, 0.4839], ["Ta", 0.5502, 0.3616, 0.5194], ["O", 0.2092, 0.0968, 0.4646], ["Ta", 0.7493, 0.8656, 0.4692], ["O", 0.025, 0.7518, 0.316], ["O", 0.17, 0.4987, 0.5077], ["O", 0.6247, 0.553, 0.3506], ["Ta", 0.6554, 0.9094, 0.7713], ["Lu", 0.4977, 0.5428, 0.7024], ["O", 0.2898, 0.9408, 0.6173], ["Lu", 0.637, 0.3011, 0.6626], ["O", 0.403, 0.2249, 0.5563], ["O", 0.2811, 0.8167, 0.5205], ["O", 0.6457, 0.2758, 0.387], ["Lu", 0.6876, 0.3351, 0.7925], ["O", 0.6641, 0.3981, 0.5837], ["O", 0.334, 0.4819, 0.3979], ["Lu", 0.1315, 0.4118, 0.4273], ["Ta", 0.949, 0.5022, 0.7194], ["O", 0.0763, 0.6465, 0.455], ["O", 0.0296, 0.1987, 0.4123], ["Lu", 0.849, 0.7436, 0.3518], ["O", 0.8664, 0.5242, 0.7847], ["O", 0.6071, 0.4891, 0.7688], ["Lu", 0.3253, 0.5654, 0.3211], ["Lu", 0.0187, 0.0822, 0.8097], ["O", 0.5803, 0.1018, 0.6368], ["Ta", 0.1842, 0.3988, 0.7824], ["O", 0.8936, 0.0199, 0.623], ["O", 0.486, 0.3426, 0.4469], ["O", 0.4452, 0.2409, 0.3286], ["O", 0.6457, 0.383, 0.2611], ["Ta", 0.2074, 0.4969, 0.639], ["O", 0.8023, 0.7011, 0.8459], ["O", 0.3276, 0.3685, 0.7479], ["Lu", 0.1328, 0.8992, 0.6802], ["O", 0.6068, 0.0351, 0.3634], ["O", 0.9492, 0.8213, 0.6286], ["O", 0.4652, 0.3435, 0.6717], ["O", 0.6588, 0.6661, 0.641], ["O", 0.5541, 0.7392, 0.4811], ["Lu", 0.8085, 0.1247, 0.3973], ["O", 0.5136, 0.7523, 0.3339], ["Lu", 0.2972, 0.7228, 0.7648], ["O", 0.6361, 0.3979, 0.8659], ["Lu", 0.1562, 0.9556, 0.3012], ["Lu", 0.6263, 0.1996, 0.3046], ["Ta", 0.5263, 0.4141, 0.3005], ["Ta", 0.2593, 0.9817, 0.8224], ["O", 0.4013, 0.4564, 0.2721], ["O", 0.1217, 0.2901, 0.8408], ["Lu", 0.5501, 0.6828, 0.5701], ["O", 0.7966, 0.3042, 0.7226], ["O", 0.2232, 0.1248, 0.6813], ["O", 0.6947, 0.9996, 0.4674], ["O", 0.9667, 0.8812, 0.7381], ["Ta", 0.634, 0.55, 0.84], ["O", 0.3647, 0.7936, 0.4081], ["O", 0.4915, 0.8849, 0.7955], ["Lu", 0.9216, 0.6957, 0.4742], ["O", 0.8157, 0.5158, 0.6731], ["O", 0.2662, 0.1599, 0.8048], ["O", 0.4958, 0.0012, 0.2712], ["Lu", 0.2661, 0.0055, 0.5307], ["Lu", 0.524, 0.551, 0.4305], ["O", 0.5328, 0.512, 0.5246], ["Lu", 0.8094, 0.8532, 0.6817], ["O", 0.9378, 0.9155, 0.2958], ["O", 0.9331, 0.0064, 0.4969], ["Lu", 0.3766, 0.1343, 0.406], ["O", 0.5232, 0.2193, 0.7422], ["O", 0.0453, 0.8577, 0.5276], ["O", 0.9904, 0.06, 0.8999], ["O", 0.3025, 0.9468, 0.3562], ["O", 0.0776, 0.699, 0.7177], ["Lu", 0.9268, 0.2009, 0.6753], ["O", 0.0457, 0.2224, 0.7411], ["O", 0.8381, 0.9456, 0.3994], ["Ta", 0.7944, 0.4062, 0.4209], ["Lu", 0.291, 0.2702, 0.6152], ["O", 0.3801, 0.5085, 0.617], ["O", 0.771, 0.7848, 0.5421], ["Lu", 0.8121, 0.6084, 0.6022], ["O", 0.2863, 0.7311, 0.302], ["O", 0.8983, 0.3282, 0.4367], ["O", 0.0711, 0.4771, 0.7681], ["O", 0.0159, 0.4303, 0.6621], ["O", 0.8346, 0.2468, 0.3215], ["O", 0.7981, 0.9876, 0.8181], ["O", 0.0067, 0.8557, 0.4138], ["O", 0.5088, 0.8491, 0.5763], ["O", 0.8769, 0.5732, 0.3879], ["O", 0.1449, 0.0834, 0.5781], ["O", 0.2159, 0.6409, 0.6012], ["O", 0.7455, 0.7048, 0.4371], ["Lu", 0.972, 0.7435, 0.7969], ["O", 0.1771, 0.1014, 0.3616], ["Ta", 0.9675, 0.9519, 0.5674], ["O", 0.2875, 0.9927, 0.7463], ["Ta", 0.0605, 0.0481, 0.4196], ["O", 0.4134, 0.8295, 0.6911], ["Ta", 0.3525, 0.2114, 0.7355], ["Lu", 0.472, 0.8962, 0.4772], ["O", 0.2859, 0.0092, 0.2357], ["O", 0.6313, 0.7446, 0.7449], ["O", 0.125, 0.3059, 0.6259], ["O", 0.4078, 0.0678, 0.8714], ["Ta", 0.4448, 0.8707, 0.3386], ["Ta", 0.1377, 0.6372, 0.5268], ["H", 0.908, 0.9803, 0.293], ["H", 0.3284, 0.0912, 0.2152], ["H", 0.4134, 0.9915, 0.2525], ["H", 0.921, 0.3284, 0.3172], ["H", 0.4187, 0.5789, 0.8484], ["H", 0.4389, 0.1545, 0.8883], ["H", 0.9819, 0.1288, 0.9197], ["H", 0.9213, 0.9736, 0.9133]]}, "structure_after_r2scan": {"lattice_angstrom": [[11.424, 0.0, 0.0], [-5.712, 9.894, 0.0], [0.0, 0.0, 24.881]], "sites_fractional": [["W", 0.1447, 0.7076, 0.0676], ["Se", 0.811, 0.375, 0.0006], ["Se", 0.8105, 0.3747, 0.1354], ["W", 0.3103, 0.0395, 0.0677], ["Se", 0.9774, 0.7072, 0.0005], ["Se", 0.978, 0.708, 0.1349], ["W", 0.1452, 0.2079, 0.0673], ["Se", 0.8093, 0.8729, 0.0013], ["Se", 0.8107, 0.8738, 0.1349], ["W", 0.3107, 0.5405, 0.0676], ["Se", 0.9773, 0.2101, 0.0021], ["Se", 0.9781, 0.2081, 0.1348], ["W", 0.4774, 0.8739, 0.0675], ["Se", 0.1442, 0.541, 0.0006], ["Se", 0.145, 0.5418, 0.1352], ["W", 0.4775, 0.3753, 0.0674], ["Se", 0.1453, 0.0405, 0.0004], ["Se", 0.1435, 0.0409, 0.1343], ["W", 0.643, 0.7067, 0.0679], ["Se", 0.3111, 0.3747, 0.9999], ["Se", 0.3108, 0.3738, 0.1348], ["W", 0.8101, 0.0406, 0.068], ["Se", 0.477, 0.7071, 0.0004], ["Se", 0.4768, 0.7073, 0.1351], ["W", 0.6454, 0.2078, 0.0677], ["Se", 0.3108, 0.8737, 0.0001], ["Se", 0.3111, 0.8734, 0.1347], ["W", 0.8104, 0.5409, 0.0679], ["Se", 0.4778, 0.2075, 0.0008], ["Se", 0.4779, 0.2081, 0.1341], ["W", 0.9777, 0.8742, 0.0675], ["Se", 0.6444, 0.5416, 0.0004], ["Se", 0.6435, 0.5408, 0.1351], ["W", 0.9774, 0.3762, 0.0683], ["Se", 0.6443, 0.0409, 0.0004], ["Se", 0.6439, 0.0406, 0.1351], ["O", 0.1261, 0.4987, 0.3596], ["O", 0.2872, 0.5482, 0.707], ["O", 0.4445, 0.0592, 0.4778], ["O", 0.2007, 0.7916, 0.8204], ["O", 0.751, 0.0016, 0.7083], ["O", 0.5127, 0.5978, 0.8687], ["O", 0.3185, 0.5647, 0.8106], ["O", 0.9659, 0.5953, 0.554], ["O", 0.093, 0.9338, 0.8441], ["Ta", 0.4487, 0.9173, 0.6298], ["Lu", 0.1413, 0.6947, 0.3687], ["O", 0.7464, 0.449, 0.4841], ["Ta", 0.555, 0.3515, 0.5203], ["O", 0.2121, 0.087, 0.4648], ["Ta", 0.7529, 0.8579, 0.4699], ["O", 0.0293, 0.7449, 0.3152], ["O", 0.1727, 0.4912, 0.5128], ["O", 0.6277, 0.5418, 0.3521], ["Ta", 0.6559, 0.9046, 0.7705], ["Lu", 0.4981, 0.5382, 0.7035], ["O", 0.2925, 0.9327, 0.6187], ["Lu", 0.6389, 0.2955, 0.6652], ["O", 0.4062, 0.2165, 0.5573], ["O", 0.2843, 0.8091, 0.5218], ["O", 0.6485, 0.2675, 0.3879], ["Lu", 0.6826, 0.3354, 0.7977], ["O", 0.6678, 0.3889, 0.5851], ["O", 0.3371, 0.4773, 0.4008], ["Lu", 0.1338, 0.4074, 0.4305], ["Ta", 0.9478, 0.4935, 0.7231], ["O", 0.079, 0.6359, 0.4566], ["O", 0.0354, 0.1941, 0.4145], ["Lu", 0.8542, 0.7351, 0.3512], ["O", 0.8691, 0.5217, 0.7881], ["O", 0.6098, 0.4888, 0.7697], ["Lu", 0.3263, 0.5568, 0.323], ["Lu", 0.0219, 0.0723, 0.8104], ["O", 0.5814, 0.0961, 0.6385], ["Ta", 0.1853, 0.3917, 0.7841], ["O", 0.8999, 0.0121, 0.6243], ["O", 0.4876, 0.3342, 0.4482], ["O", 0.4483, 0.233, 0.3296], ["O", 0.6458, 0.374, 0.2608], ["Ta", 0.2072, 0.4912, 0.6397], ["O", 0.8128, 0.7111, 0.8444], ["O", 0.3286, 0.3627, 0.7482], ["Lu", 0.1359, 0.891, 0.681], ["O", 0.6105, 0.0269, 0.3623], ["O", 0.9527, 0.8134, 0.6301], ["O", 0.4672, 0.3389, 0.6723], ["O", 0.6615, 0.6598, 0.6424], ["O", 0.5569, 0.7297, 0.4823], ["Lu", 0.8117, 0.1177, 0.3978], ["O", 0.5142, 0.7436, 0.3361], ["Lu", 0.2992, 0.717, 0.7657], ["O", 0.6448, 0.4155, 0.8689], ["Lu", 0.1599, 0.9504, 0.3007], ["Lu", 0.6273, 0.1912, 0.305], ["Ta", 0.5283, 0.4057, 0.3009], ["Ta", 0.2693, 0.9821, 0.8238], ["O", 0.402, 0.4475, 0.2739], ["O", 0.1229, 0.2822, 0.842], ["Lu", 0.553, 0.6745, 0.5708], ["O", 0.7929, 0.3018, 0.7274], ["O", 0.2262, 0.117, 0.6799], ["O", 0.6977, 0.9916, 0.4676], ["O", 0.9738, 0.8808, 0.7403], ["Ta", 0.6428, 0.5631, 0.8395], ["O", 0.366, 0.788, 0.4094], ["O", 0.493, 0.8796, 0.7962], ["Lu", 0.9254, 0.6889, 0.4743], ["O", 0.8202, 0.5108, 0.6744], ["O", 0.2653, 0.1536, 0.8043], ["O", 0.4947, 0.9925, 0.2715], ["Lu", 0.2695, 0.9986, 0.5315], ["Lu", 0.5282, 0.542, 0.4316], ["O", 0.5383, 0.5029, 0.5267], ["Lu", 0.8139, 0.8463, 0.6836], ["O", 0.9409, 0.9083, 0.2959], ["O", 0.9364, 0.9974, 0.4977], ["Lu", 0.3795, 0.126, 0.4066], ["O", 0.5236, 0.217, 0.7446], ["O", 0.0493, 0.8487, 0.529], ["O", 0.9798, 0.0539, 0.8997], ["O", 0.305, 0.9403, 0.3564], ["O", 0.0801, 0.6929, 0.7205], ["Lu", 0.933, 0.1924, 0.6752], ["O", 0.0487, 0.2143, 0.7421], ["O", 0.8447, 0.9408, 0.4005], ["Ta", 0.7987, 0.3994, 0.4206], ["Lu", 0.2942, 0.2653, 0.6146], ["O", 0.3809, 0.504, 0.6173], ["O", 0.7744, 0.7777, 0.5428], ["Lu", 0.8126, 0.5998, 0.6034], ["O", 0.2873, 0.7224, 0.3029], ["O", 0.9001, 0.3193, 0.4381], ["O", 0.0722, 0.4701, 0.7707], ["O", 0.0169, 0.4209, 0.6657], ["O", 0.8362, 0.24, 0.322], ["O", 0.7992, 0.9807, 0.8166], ["O", 0.0108, 0.8479, 0.4141], ["O", 0.5134, 0.8436, 0.5769], ["O", 0.884, 0.5676, 0.3881], ["O", 0.1481, 0.0783, 0.5772], ["O", 0.2131, 0.6379, 0.6049], ["O", 0.7497, 0.6983, 0.4375], ["Lu", 0.9833, 0.7422, 0.7991], ["O", 0.1791, 0.0948, 0.3614], ["Ta", 0.9714, 0.9431, 0.568], ["O", 0.2903, 0.9881, 0.7473], ["Ta", 0.0635, 0.0414, 0.4196], ["O", 0.4225, 0.8245, 0.6923], ["Ta", 0.3521, 0.2055, 0.7352], ["Lu", 0.4749, 0.8873, 0.4784], ["O", 0.2878, 0.0127, 0.2342], ["O", 0.6346, 0.7388, 0.7461], ["O", 0.1268, 0.2992, 0.6262], ["O", 0.4325, 0.0815, 0.8654], ["Ta", 0.4456, 0.8628, 0.3393], ["Ta", 0.139, 0.6305, 0.529], ["H", 0.91, 0.9718, 0.2913], ["H", 0.3319, 0.1002, 0.2176], ["H", 0.4154, 0.9855, 0.2518], ["H", 0.9226, 0.3198, 0.3152], ["H", 0.4286, 0.5871, 0.8498], ["H", 0.4473, 0.1371, 0.8969], ["H", 0.9751, 0.1281, 0.9165], ["H", 0.9008, 0.9708, 0.9112]]}, "definitions": "The barrier for holes is the channel's valence edge less the insulator's, and that for electrons is the insulator's conduction edge less the channel's. By our own rule, the glass's valence edge passes over one filled level for every 20 anions, which in oxides usually puts it 0.2 to 0.7 eV under the highest, and with nitrogen can put it further. Its conduction edge passes over up to as many empty levels that are spread over fewer than ten atoms.", "run_times": ["r²SCAN and HSE06 on the channel in our DFT code, 2 runs (3 to 12 atoms): 24 to 45 s each on 16 vCPUs (AMD EPYC, Intel Xeon).", "melt, quench and vibrations of the glass with PET-MAD, 6 runs (99 atoms): 1,550 to 3,095 s each on 4 vCPUs (AMD EPYC).", "r²SCAN relaxation of the glass in our DFT code, 6 runs (99 atoms): 196 to 558 s each on 16 vCPUs (AMD EPYC, Intel Xeon).", "levels of the glass in our DFT code, once with HSE06 and twice with dielectric-dependent PBE0, 6 runs (99 atoms): 344 to 641 s each on 16 vCPUs (AMD EPYC).", "melt and quench of the film with PET-MAD, 16 runs (128 atoms): 2,063 to 2,522 s each on 4 vCPUs (AMD EPYC).", "relaxation of the sheet on the film with PET-MAD and D3, 16 runs (164 atoms): 469 to 928 s each on 4 vCPUs (AMD EPYC).", "r²SCAN+rVV10 relaxation of the stack in our DFT code, 16 runs (164 atoms): 103 to 261 s each on 16 vCPUs (AMD EPYC)."]}